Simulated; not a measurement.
{"formula": "Y3Rh5Ga2", "space_group": "P4/mbm", "property": "plasma frequency and Fermi velocity", "method": {"name": "r²SCAN", "program": "The DFT code and BoltzTraP2 26.3.1", "known_error": "In our tests on 28 metals, its plasma frequencies missed the measured ones by 13% in the median and were mostly too high, most of all in the magnets Fe and FeSn, at 1.7 and 2.6 times the measured."}, "notes": ["BoltzTraP2 interpolated the bands from 420 irreducible k-points. The sums over the Fermi surface are at 300 K, without spin–orbit coupling. The plasma frequency is Drude's, unscreened. All electrons are taken to have one mean free path λ, which isn't calculated. Correlations that make electrons heavier are left out."], "structure": {"cell": {"a": 9.98, "c": 3.578}, "sites": [["Y", "2a", 0, 0, 0], ["Y", "4g", 0.1732, 0.6732, 0], ["Rh", "2c", 0, 0.5, 0.5], ["Rh", "8j", 0.071, 0.2145, 0.5], ["Ga", "4g", 0.3773, 0.8773, 0]], "relaxed_in": "r²SCAN", "starting_structure": "a calculated one from the Alexandria database"}, "values": {"plasma_frequency_eV": 4.03, "rms_fermi_velocity_1e5_m_per_s": 4.81, "resistivity_times_mean_free_path_1e-16_ohm_m2": 15.7, "lowest_plasma_frequency_eV": 3.23, "highest_plasma_frequency_eV": 5.29, "resistivity_times_mean_free_path_along_best_axis_1e-16_ohm_m2": 8.91, "resistivity_times_mean_free_path_along_worst_axis_1e-16_ohm_m2": 25.4}, "ground_state": {"method": "r²SCAN", "program": "dft", "energy_above_hull_meV_per_atom": 31, "magnetic_order": "none"}, "notes_on_the_results": {"notes": ["The plasma frequency is 3.23 eV in the ab plane and 5.29 along c, with a root mean square of 4.03. On their own k-mesh, these sums have 0.48 states per eV and atom at the Fermi level.", "The resistivity times λ is 25.4 × 10⁻¹⁶ Ω m² in the ab plane and 8.91 along c, with a harmonic mean of 15.7."]}, "run_times": {"this_property": ["r²SCAN single point with band energies, 7 runs (20 atoms, 126 k-points): from 8 s (bands at 36 k-points) to 2.4 min (bands at 320 k-points) on 16 vCPUs, summing to 5.4 min.", "BoltzTraP2, band interpolation and Boltzmann transport, 4 runs (20 atoms): from 4 s (12 bands, 36 irreducible k-points) to 6 s (13 bands, 420 irreducible k-points) on 4 vCPUs (AMD EPYC), summing to 19 s.", "Together these used 88 vCPU-minutes."]}}